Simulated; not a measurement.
{"formula": "Sr2Ag3AuAl4", "space_group": "P-4m2", "property": "electric field gradients and quadrupole couplings", "method": {"name": "r²SCAN", "program": "dft", "known_error": "These runs use's own PAW data, which differ from the ground state's."}, "notes": ["The gradients are for atoms at rest. Vzz is the tensor's principal value of largest size. A coupling is the size of eQVzz/h, for the isotope's tabulated quadrupole moment Q (Stone, IAEA, INDC(NDS)-0833, 2021). A site's number counts its element's sites in the structure's order.", "Spin–orbit coupling is left out, which can move the gradients at and beside Au. In our tests it moved some heavy elements' by next to nothing, and Bi's in Bi₂Se₃ by over half."], "caution": "Some of these results are doubtful; see the notes after them.", "structure": {"cell": {"a": 4.48, "c": 10.88}, "sites": [["Sr", "2g", 0, 0.5, 0.2481], ["Ag", "1a", 0, 0, 0], ["Ag", "2g", 0, 0.5, 0.6337], ["Au", "1b", 0.5, 0.5, 0], ["Al", "1c", 0.5, 0.5, 0.5], ["Al", "1d", 0, 0, 0.5], ["Al", "2g", 0, 0.5, 0.8783]], "relaxed_in": "r²SCAN", "starting_structure": "a calculated one from the Alexandria database"}, "values": {"sites": {"Sr": {"Vzz_1e21_V_per_m2": 1.19, "asymmetry": 0.1, "isotope": "87Sr", "quadrupole_coupling_size_MHz": 8.75, "highest_NQR_line_MHz": 1.46}, "Ag1": {"Vzz_1e21_V_per_m2": 1.93, "asymmetry": 0.0}, "Ag2": {"Vzz_1e21_V_per_m2": -0.21, "asymmetry": 0.79}, "Au": {"Vzz_1e21_V_per_m2": 2.89, "asymmetry": 0.0, "Vzz_axis": "along c", "isotope": "197Au", "quadrupole_coupling_size_MHz": 38.2, "highest_NQR_line_MHz": 19.1}, "Al1": {"Vzz_1e21_V_per_m2": -1.05, "asymmetry": 0.0, "isotope": "27Al", "quadrupole_coupling_size_MHz": 3.73, "highest_NQR_line_MHz": 1.12}, "Al2": {"Vzz_1e21_V_per_m2": -0.99, "asymmetry": 0.0, "isotope": "27Al", "quadrupole_coupling_size_MHz": 3.52, "highest_NQR_line_MHz": 1.05}, "Al3": {"Vzz_1e21_V_per_m2": -0.35, "asymmetry": 0.3, "isotope": "27Al", "quadrupole_coupling_size_MHz": 1.26, "highest_NQR_line_MHz": 0.371}}}, "ground_state": {"method": "r²SCAN", "program": "dft", "energy_above_hull_meV_per_atom": 56, "magnetic_order": "none"}, "notes_on_the_results": {"notes": ["At Au, a coarser mesh of k-points changes the gradient by 9%.", "By Löwdin's projections in the DFT code, Au's d orbitals hold 9.60 electrons, and dxy + dx²−y² − (dxz + dyz)/2 − dz² is −0.01, with z along the axis of Vzz. These counts move charge from anions to cations, so they compare only between sites with like neighbours, and to about 0.03 electron. A positive imbalance makes Vzz more positive, but uneven p orbitals, which aren't counted, often outweigh it.", "The gradient at Au is less sure than the known error says. Those of linear gold(I) were 11 to 38% too small, and those of square-planar gold(III) up to 1.9 mm/s off, most of all where the measured one is near zero.", "At Sr, Ag1, Ag2, Al1, Al2 and Al3, a coarser mesh of k-points may change the gradient by up to a quarter, or by 0.04 × 10²¹ V/m² where it is small."]}, "run_times": {"this_property": ["r²SCAN single point with electric field gradients (10 atoms, 1,800 k-points): 3.1 min on 4 vCPUs (Intel Xeon).", "r²SCAN single point with electric field gradients on a coarser k-mesh as a check (10 atoms, 784 k-points): 52 s on 4 vCPUs (Intel Xeon).", "r²SCAN single point (10 atoms, 384 k-points): 48 s on 4 vCPUs (Intel Xeon).", "Together these used 19 vCPU-minutes."]}}